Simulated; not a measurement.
{"formula": "Li2Tl2SeS3", "space_group": "C2", "property": "relaxed structure and formation energy", "method": {"name": "r²SCAN", "program": "dft", "known_error": "On compounds other than oxides and halides in our tests, it missed measured formation enthalpies by 0.06 eV per atom and volumes by 1.6% on average. Its competing phases and elements may have used any of our builds. Put on one zero, their energies agreed within 0.13 meV per atom in nine of ten, but about one magnetic run in fifty ended in another state."}, "notes": ["A learned potential took the relaxation's first steps, and DFT finished it. No distortion of lower symmetry was looked for, except any that an order of spins or orbitals brings, so the crystal may be unstable against one.", "The values with spin–orbit coupling rest on a further run, with no atom moved. All the others leave it out.", "The hull is built from a list of measured and predicted phases of these elements, in the same method. Most of those were relaxed by a learned potential and then loosely by DFT, which in a few left the potential's cell as it was.", "Without spin–orbit coupling, which lowers free atoms of Tl, Pb, Bi and Po, the cohesive energy is too high.", "A label such as S1 counts that element's sites, in the structure's order.", "The formation energy is relative to bcc Li, hcp Tl, trigonal Se and orthorhombic S₈.", "Our list of phases has no other structure of this formula, so none was compared.", "The gap in r²SCAN is typically 20 to 30% too narrow, by our tests."], "values": {"formation_energy_eV_per_atom": -0.755, "energy_above_hull_meV_per_atom": 4, "cohesive_energy_eV_per_atom": 3.09, "band_gap_eV": 1.42, "gap_is_direct": true, "least_direct_gap_eV": 1.42, "density_g_per_cm3": 5.04, "volume_Å3_per_atom": 24.6, "magnetic_order": "none", "formation_energy_with_spin_orbit_eV_per_atom": -0.75, "band_gap_with_spin_orbit_eV": 1.4, "least_direct_gap_with_spin_orbit_eV": 1.4, "dimensions_of_bonding": 3, "is_polar": true, "nearest_neighbours_Å": {"Li–S": 2.43, "Tl–S": 2.55, "Li–Se": 2.56}, "neighbours": {"Li": "3 S (2 at 2.43 and 1 at 2.44 Å) and 1 Se at 2.56 Å [LiS₃Se tetrahedron, angles 104 to 114°]", "Tl": "3 S (1 at 2.55 and 2 at 2.56 Å) and 1 Se at 2.65 Å [TlS₃Se tetrahedron]", "Se": "2 Li at 2.56 Å and 2 Tl at 2.65 Å", "S1": "2 Li at 2.43 Å and 2 Tl at 2.55 Å", "S2": "2 Li at 2.43 and 2.44 Å and 2 Tl at 2.56 Å"}, "shortest_distances_of_other_pairs_Å": {"Li–Tl": 3.98, "Li–Li": 3.99}, "lowest_mixture_of_other_formulas": [{"formula": "LiTlS2", "space_group": "Pna2_1", "share_of_atoms": 0.667, "formation_energy_eV_per_atom": -0.76, "structure_is_by_analogy": true}, {"formula": "TlSe", "space_group": "I4/mcm", "share_of_atoms": 0.167, "formation_energy_eV_per_atom": -0.377, "structure_is_from": "the Materials Project"}, {"formula": "Li2S", "space_group": "Fm-3m", "share_of_atoms": 0.125, "formation_energy_eV_per_atom": -1.511, "structure_is_from": "the Materials Project"}, {"formula": "Se", "share_of_atoms": 0.042}], "energy_above_that_mixture_meV_per_atom": 4}, "structure": {"cell": {"a": 13.022, "b": 5.77, "c": 5.852, "beta": 116.47}, "sites": [["Li", "4c", 0.1323, 0, 0.8681], ["Tl", "4c", 0.1249, 0.5151, 0.3777], ["Se", "2a", 0, 0.2317, 0], ["S", "2b", 0, 0.7793, 0.5], ["S", "4c", 0.2497, 0.763, 0.2385]], "relaxed_in": "r²SCAN", "before_relaxation": {"source": "a calculated one from the Open Quantum Materials Database", "space_group": "C2", "cell": {"a": 13.063, "b": 5.822, "c": 5.857, "beta": 116.25}, "sites": [["Li", "4c", 0.1315, 0, 0.8681], ["Tl", "4c", 0.1256, 0.5163, 0.3797], ["Se", "2a", 0, 0.2333, 0], ["S", "2b", 0, 0.7819, 0.5], ["S", "4c", 0.2499, 0.7631, 0.236]]}}, "notes_on_the_results": {"notes": ["Through its 1 Se and 3 S, Li shares corners with 4 Li (Li–S/Se–Li 110 to 117°) and 8 Tl. Through its 1 Se and 3 S, Tl shares corners with 8 Li and 4 Tl (Tl–S/Se–Tl 104 to 107°).", "No moments survive from a start with parallel spins.", "The band gap is direct, at Γ."]}, "run_times": {"relaxation_and_ground_state": ["The learned potential PET-MAD, first guess at the structure, which DFT may not use (8 atoms): 9 s on 4 vCPUs (AMD EPYC).", "r²SCAN single point, 3 runs (8 atoms): from 7 s (32 k-points) to 24 s (200 k-points) on 4 vCPUs (Intel Xeon), summing to 49 s.", "r²SCAN relaxation (8 atoms, 48 k-points, 5 steps): 20 s on 4 vCPUs (Intel Xeon).", "r²SCAN single point with band energies, 2 runs (8 atoms, 48 k-points): 10 s (bands at 5 k-points) and 43 s (bands at 106 k-points) on 4 vCPUs (Intel Xeon).", "r²SCAN+SOC single point with band energies (8 atoms, 32 k-points, bands at 10 k-points): 26 s on 4 vCPUs (Intel Xeon).", "Together these used 10 vCPU-minutes."]}}